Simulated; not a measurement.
{"material": "amorphous Bi₆₀Zr₄₀ oxide", "family": "optical oxide films and glasses", "design": {"base": "Bi", "second": "Zr", "second_percent": 40, "third": null, "third_percent": 0, "fourth": null, "fourth_percent": 0}, "nominal_atomic_percent": {"Bi": 22.22, "O": 62.96, "Zr": 14.81}, "method": "One cell of this glass, which learned potentials quenched from the melt and DFT then relaxed. One cell's values scatter about the glass's. Springs kept the hot anions from pairing. So fast a quench leaves more disorder than a real glass has, and the composition may really crystallise or unmix. VASP then calculated the cells in r²SCAN+rVV10 at one k-point, without spin. A cell counts as relaxed if no force is over 0.15 eV/Å. A learned potential proposes how the ions follow a strain or a field, and directions in which it slides are pinned. That can leave one cell's modulus a fifth too high. The moduli are Voigt's averages, an upper bound. Neighbours are counted within 1.32 times the cation's usual distance to its three nearest anions, and their means are over the cations. The mean bond length averages each kind of bond's median. The formation energy is from the elements' crystals and molecules, whose runs had their own cutoff and k-meshes, with no correction. The electrons' responses are plain r²SCAN's. ε∞ and the Born charges are from our DFT code, by perturbation theory on a 3×3×3 mesh, and the ions' part of κ from its r²SCAN+rVV10 forces at one k-point. For the charges and the ions' part, our DFT code first relaxed each cell's atoms and volume again, in r²SCAN+rVV10. ε∞, the other values and any relaxed structure shown are of the cells as VASP had relaxed them. The spectrum is VASP's, of independent electrons on a 2×2×2 mesh, with the empty bands raised by HSE06's shift. Tauc's line is fitted where α is 30,000 to 200,000 per cm, and no gap is given where it ends well below the cells' lowest transitions. The index is at 633 nm, from our DFT code's ε∞, with that spectrum's dispersion.", "check_against_measurements": {"summary": "Against measurements on dense films and bulk glasses of oxides and oxynitrides, this method's mean error, and its root-mean-square error in a change, were: density 1% low and 5% (45 cases); Young's modulus 18% low and 21% (29 cases); index 1% high and 3% (34 cases); dielectric constant κ 3% low and 37% (76 cases); Tauc gap 13% low and 23% (31 cases, and 1 with no value). Over amorphous materials of all sorts, they were 1% high and 2% for 50 bond lengths, and 1% high and 13% for 53 coordination numbers. No formation energy or thermal conductivity was compared. Those cases had ε∞, the Born charges and the forces from VASP, so the index and κ with our DFT code's haven't been compared with measurements.", "properties": {"density": {"bar": "met", "least_change_taken_as_resolved": "12%"}, "Young's modulus": {"bar": "missed, with an error in a change of 21% (23% among films), against a bar of 11% and 64% for predicting no change", "least_change_taken_as_resolved": "26%"}, "refractive index": {"bar": "missed, with an error in a change of 4.1% among films, against a bar of 3.5% and 19% for predicting no change", "least_change_taken_as_resolved": "7%"}, "dielectric constant κ": {"bar": "missed, with an error in a change of 37% (45% among films), against a bar of 15% and 90% for predicting no change", "least_change_taken_as_resolved": "57%"}, "Tauc gap": {"bar": "missed, with an error in a change of 23%, against a bar of 9% and 39% for predicting no change", "least_change_taken_as_resolved": "26%"}, "mean bond length": {"bar": "missed, with an error in a change of 2.7% among films, against a bar of 2% and 22% for predicting no change", "least_change_taken_as_resolved": "4%"}, "mean coordination number": {"bar": "missed, with an error in a change of 13% (15% among films), against a bar of 10% and 69% for predicting no change", "least_change_taken_as_resolved": "17%"}}}, "known_limit": "In the comparison with measurements, five of nine films with much La or Zr had a calculated κ of 1.6 to 1.8 times the measured one, though two of LaLuO₃ had a third too little. So a rise in κ that comes from adding either may not be real.", "atoms_in_the_cell": {"Bi": 22, "O": 63, "Zr": 15}, "density_g_per_cm3": 7.456, "youngs_modulus_gpa": 64.749, "mean_coordination": 5.595, "mean_bond_length_angstrom": 2.213, "formation_energy_ev_per_atom": -2.343, "static_dielectric_constant": 25.663, "refractive_index": 2.342, "tauc_gap_ev": 3.38, "bulk_modulus_gpa": 58.68, "shear_modulus_gpa": 24.599, "electronic_dielectric_constant": 5.155, "hse06_gap_between_levels_at_gamma_ev": 3.782, "failures": [], "structure_from_the_learned_potential": {"cubic_cell_side_angstrom": 11.649, "positions_angstrom": {"Bi": [[6.439, 0.674, 11.317], [0.14, 4.512, 10.602], [10.102, 10.662, 7.89], [2.146, 10.816, 8.097], [10.313, 0.227, 0.391], [2.452, 1.468, 11.243], [9.155, 8.67, 0.043], [7.057, 5.06, 4.32], [9.05, 7.951, 5.478], [1.203, 7.787, 1.492], [3.867, 7.831, 7.123], [7.311, 1.832, 5.251], [9.83, 5.915, 2.643], [2.405, 4.203, 7.165], [2.009, 1.561, 4.576], [7.991, 2.728, 8.865], [8.544, 3.35, 0.58], [5.18, 3.247, 1.79], [4.153, 8.948, 11.075], [7.426, 10.875, 2.945], [6.025, 5.206, 7.597], [3.628, 5.016, 10.31]], "O": [[0.04, 2.596, 9.565], [11.128, 4.772, 1.025], [8.585, 10.684, 0.783], [8.949, 9.707, 9.823], [11.105, 10.702, 2.037], [4.374, 1.552, 0.515], [2.803, 8.868, 2.072], [1.586, 8.17, 7.287], [11.125, 0.473, 4.676], [6.103, 2.955, 3.834], [1.067, 5.67, 5.285], [2.639, 3.666, 3.638], [6.316, 4.717, 0.343], [7.32, 7.093, 3.645], [9.184, 5.734, 4.785], [2.759, 7.598, 4.736], [10.105, 4.215, 7.61], [7.408, 7.728, 0.973], [5.862, 8.654, 7.492], [6.851, 2.033, 1.259], [6.165, 8.747, 10.316], [10.683, 9.436, 6.107], [6.079, 2.132, 9.836], [8.353, 7.151, 10.197], [9.712, 4.538, 10.265], [6.401, 3.039, 7.291], [1.835, 3.413, 0.494], [4.88, 7.185, 0.467], [11.002, 4.277, 3.539], [10.851, 7.843, 4.02], [9.96, 1.961, 1.579], [1.2, 9.584, 4.465], [8.221, 7.133, 7.624], [2.296, 5.949, 8.959], [2.102, 7.609, 11.236], [8.517, 0.961, 3.594], [3.367, 8.702, 9.087], [3.834, 5.151, 5.94], [11.136, 6.88, 9.551], [4.044, 9.711, 5.954], [1.858, 5.943, 2.379], [9.419, 1.108, 7.622], [3.254, 2.218, 6.823], [7.513, 4.911, 9.103], [3.367, 0.356, 9.435], [4.92, 5.86, 3.237], [8.182, 4.513, 2.581], [6.457, 11.355, 4.838], [3.052, 2.848, 9.812], [8.475, 1.469, 10.9], [3.105, 11.62, 3.683], [8.915, 9.778, 3.878], [0.668, 2.056, 2.919], [7.935, 10.102, 7.304], [5.213, 9.177, 3.196], [0.353, 3.055, 6.081], [5.259, 6.329, 9.455], [9.309, 3.036, 5.147], [0.827, 9.815, 9.445], [10.724, 6.66, 6.661], [5.471, 0.31, 7.631], [0.448, 0.42, 7.687], [4.365, 4.164, 8.427]], "Zr": [[5.948, 10.479, 6.537], [9.523, 5.948, 8.684], [7.47, 8.656, 8.773], [1.257, 7.818, 9.326], [0.7, 7.738, 5.513], [10.797, 4.762, 5.697], [6.567, 6.459, 11.017], [3.077, 5.656, 4.138], [1.051, 3.947, 2.232], [10.963, 10.254, 3.967], [11.133, 2.178, 7.711], [5.817, 7.525, 2.386], [4.481, 1.942, 8.399], [10.302, 2.033, 3.691], [3.247, 9.671, 3.927]]}}, "structure_relaxed_by_dft": {"cubic_cell_side_angstrom": 11.581, "positions_angstrom": {"Bi": [[6.396, 0.634, 11.154], [0.107, 4.478, 10.554], [10.067, 10.582, 7.789], [2.152, 10.735, 8.051], [10.182, 0.231, 0.21], [2.322, 1.521, 11.201], [9.137, 8.636, 0.04], [6.92, 4.884, 4.357], [8.94, 7.878, 5.43], [1.199, 7.836, 1.572], [3.794, 7.783, 7.109], [7.395, 1.739, 5.368], [9.604, 5.922, 2.708], [2.413, 4.185, 7.136], [1.938, 1.531, 4.582], [7.983, 2.844, 8.821], [8.461, 3.329, 0.616], [5.137, 3.158, 1.805], [4.123, 8.918, 11.075], [7.329, 10.836, 2.881], [5.987, 5.325, 7.545], [3.581, 5.004, 10.261]], "O": [[11.463, 2.464, 9.708], [11.08, 4.746, 1.013], [8.427, 10.629, 0.694], [8.99, 9.717, 9.713], [11.001, 10.481, 1.838], [4.31, 1.606, 0.427], [2.946, 8.802, 1.995], [1.52, 8.226, 7.244], [11.175, 0.434, 4.519], [6.126, 2.814, 3.928], [1.1, 5.632, 5.341], [2.619, 3.662, 3.689], [6.248, 4.659, 0.38], [7.408, 6.893, 3.475], [9.065, 5.615, 4.852], [2.799, 7.568, 4.786], [10.074, 4.196, 7.632], [7.409, 7.586, 0.925], [5.831, 8.582, 7.424], [6.8, 1.926, 1.255], [6.164, 8.811, 10.285], [10.648, 9.341, 5.928], [6.044, 2.18, 9.706], [8.323, 7.192, 10.107], [9.595, 4.582, 10.238], [6.719, 3.31, 7.04], [1.929, 3.5, 0.522], [4.869, 7.119, 0.454], [10.925, 4.256, 3.551], [10.716, 7.627, 3.965], [9.91, 1.918, 1.518], [1.15, 9.362, 4.158], [8.131, 7.093, 7.574], [2.286, 5.985, 8.866], [2.067, 7.603, 11.193], [8.555, 0.876, 3.611], [3.307, 8.761, 9.051], [3.904, 5.146, 5.942], [11.048, 6.901, 9.559], [3.963, 9.701, 5.959], [1.852, 5.967, 2.439], [9.359, 1.117, 7.621], [3.275, 2.192, 6.768], [7.392, 4.997, 9.159], [3.32, 0.369, 9.454], [4.933, 5.761, 3.224], [8.135, 4.265, 2.666], [6.391, 11.231, 4.795], [2.825, 2.887, 9.66], [8.416, 1.418, 10.803], [3.085, 11.519, 3.673], [8.831, 9.642, 3.727], [0.694, 2.065, 2.841], [7.885, 10.081, 7.232], [5.271, 9.053, 3.229], [0.396, 3.026, 6.116], [5.162, 6.404, 9.427], [9.333, 2.934, 5.185], [0.748, 9.817, 9.401], [10.639, 6.636, 6.648], [5.459, 0.379, 7.594], [0.464, 0.448, 7.611], [4.433, 4.108, 8.413]], "Zr": [[5.879, 10.431, 6.504], [9.477, 5.975, 8.647], [7.427, 8.666, 8.732], [1.224, 7.825, 9.309], [0.668, 7.702, 5.468], [10.746, 4.709, 5.69], [6.567, 6.364, 10.907], [3.09, 5.62, 4.15], [1.04, 3.99, 2.243], [10.853, 10.169, 3.801], [11.065, 2.166, 7.758], [5.829, 7.407, 2.34], [4.362, 1.9, 8.424], [10.255, 2.031, 3.611], [3.286, 9.588, 3.894]]}}, "run_times": ["r²SCAN response to a field in our DFT code, 8 runs (97 to 100 atoms): 30 to 39 s each on one H100.", "r²SCAN+rVV10 relaxation in our DFT code, 4 runs (97 to 100 atoms): 61 to 205 s each on 8 vCPUs (AMD EPYC, Intel Xeon).", "r²SCAN+rVV10 force constants in our DFT code, along moves proposed by the learned potential PET-MAD-S 1.6, 4 runs (97 to 100 atoms): 133 to 470 s each on 8 vCPUs (AMD EPYC, Intel Xeon)."]}